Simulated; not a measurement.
{"formula": "LaRhO3", "space_group": "Pnma", "property": "point defect", "of": {"defect": "Rh on La's site"}, "method": {"name": "r²SCAN supercell at one k-point, searched from several starting structures in PBEsol, relaxed in VASP, given its energies by single points in our DFT code, corrected for its size, and set against HSE06's band edges", "program": "VASP 6.6.1 for the supercells' structures, with our DFT code for their energies, our DFT code for the band edges and the permittivity, our DFT code for the search for higher spins, and pydefect 0.10.1 for the correction", "known_error": "This sort of defect wasn't checked systematically, but donors' levels deeper than 0.1 eV were 0.4 eV from measured ones on average, and anion vacancies' 0.6 eV; formation energies were 0.5 eV off for Schottky and Frenkel pairs, nearly all in halides, and a like calculation of neutral oxygen vacancies was 0.8 eV off. All those tests but the oxygen vacancies' had VASP's energies for the supercells, and not our DFT code's. For those energies the cells weren't relaxed again in our DFT code, which would usually change the energies only slightly. A capture's relaxation and emission peak are more sensitive to that."}, "notes": ["Charges from +2 to −2 were calculated, in a supercell of 80 atoms whose images lie 11.0 Å apart. There, at one mean-value k-point, away from Γ, VASP relaxed 20 defect structures with PBEsol, and then, with r²SCAN, the best at each charge that the defect held. A relaxation stops, often at its first step in the second functional, once it is predicted to gain under 4 meV more in the first or 8 meV in the second, and that gain is counted. One that runs out of steps may have up to 50 meV left. The size correction (after Kumagai and Oba) uses a static permittivity of 21 to 22 by axis.", "Where Rh has a partly filled d or f shell, its levels are less sure, since r²SCAN misplaces such a shell.", "O₂ is taken as no richer than at 1000 K and 1 bar, and all else is at 0 K."], "caution": "The crystal's structure or ground state is in some doubt; see the notes after the results.", "structure": {"cell": {"a": 5.751, "b": 7.904, "c": 5.516}, "sites": [["La", "4c", 0.0616, 0.25, 0.4843], ["Rh", "4a", 0, 0, 0], ["O", "4c", 0.4759, 0.25, 0.5966], ["O", "8d", 0.2004, 0.5493, 0.6951]], "relaxed_in": "r²SCAN", "starting_structure": "a measured one from the Crystallography Open Database"}, "values": {"host_band_gap_eV": 2.13, "stable_charges": null, "transition_levels": [{"charges": "0/-1", "above_valence_band_eV": 1.57, "below_conduction_band_eV": 0.56}], "formation_energy_with_fermi_level_at_valence_band_top_eV": {"0": 1.76, "-1": 3.34}, "formation_energy_with_fermi_level_in_mid_gap_eV": 1.76, "growth_for_these_energies": {"favours_the_defect": "most", "chemical_potentials_from_elements_at_0_K_eV": {"Rh": 0.0, "La": -7.48}, "in_equilibrium_with": ["solid Rh₂O₃ from the Materials Project"]}, "opposite_growth": {"chemical_potentials_from_elements_at_0_K_eV": {"Rh": 0.0, "La": -6.47}, "in_equilibrium_with": ["solid La₂O₃ from the Materials Project"], "adds_to_formation_energy_eV": 1.01}, "unpaired_electrons": {"0": 0, "-1": 1}, "capture_of_a_carrier": {"charge_before": -1, "captures": "hole", "zero_phonon_line_eV": 1.57, "relaxation_energy_eV": null, "mean_phonon_energy_meV": null, "huang_rhys_factor": null, "classical_barrier_to_nonradiative_capture_eV": null, "emission_peak_if_radiative_eV": null, "emission_width_at_300_K_eV": null}}, "ground_state": {"method": "r²SCAN", "program": "our DFT code", "energy_above_hull_meV_per_atom": 0, "magnetic_order": "none"}, "notes_on_the_results": {"notes": ["Aligned by the mean electrostatic potential, HSE06's valence-band top lies 1.00 eV below r²SCAN's, and its conduction-band bottom 0.32 eV above r²SCAN's, whose gap is 0.81 eV with the supercell's settings. Unless it is said below, a deep level stays put while those edges move, so its depth changes by that edge's shift.", "The formation energies and levels are from single points in our DFT code with r²SCAN, at the same k-point, on the structures that VASP relaxed: the perfect cell's and the defect's at charges of +2, +1, 0, −1 and −2. The elements' energies are our DFT code's too, as the chemical potentials are. The structures, the spins, the orbitals that decide which states count and the relaxation that follows a capture are VASP's. So are r²SCAN's own gap and band edges above.", "At a charge of 0, it has 6 O at 2.01 to 2.56 Å, where La had 8 O at 2.36 to 2.75 Å (of which 2 O are now 3.21 to 3.33 Å away), and lies 0.5 Å off the site. At a charge of −1, with one unpaired electron and 84% of the atoms' spin on one Rh, it has 5 O at 2.05 to 2.42 Å, where La had 8 O at 2.36 to 2.75 Å (of which 3 O are now 2.78 to 3.32 Å away), and lies 0.5 Å off the site.", "Where a closed shell's last filled and first empty orbitals lay close in energy and were at least partly localised, our DFT code relaxed it in r²SCAN both without spin and as a triplet. For the charge of −2, where they lay 0.10 eV apart, the triplet puts an electron into the conduction band, and so isn't counted as a state of the defect; its total energy is 0.32 eV lower than the closed shell's. With the true, wider gap the defect might hold such a triplet, so the spin at −2 is unsure in r²SCAN. No state with opposed spins and no net moment was sought.", "For the charge of −2 the higher spin is passed over only for how its spread carriers are counted. With the true, wider gap the defect might hold them otherwise than in r²SCAN, and that spin might then be the lower. So the energy at a charge of −2 turns on that, and isn't settled. That leaves the list of stable charges unsettled.", "At a charge of −1 the defect can capture a hole from the valence-band top, which frees 1.57 eV. The energy that the atoms then give to phonons is uncertain, since before they move the captured carrier may lie partly in a band, so it isn't given, and nor is what follows from it. Any error in HSE06's gap passes into these energies. Transitions within Rh's own d or f shells weren't calculated.", "This method gives each carrier all of its band edge's move from r²SCAN to HSE06, or none of it, though a carrier may really take a part. Carriers that several atoms near the defect share are given none, which may leave the calculated state too low at a charge of +2 and +1. Carriers in a wide orbital are given all of it, which raises the calculated state by 2.0 eV at a charge of +2 and 1.0 eV at +1, and may be too much. So the energy at a charge of +2 or +1 turns on that, and isn't settled.", "These numbers aren't settled, and are only for information. The charges that came out stable are 0 and −1. With the Fermi level at the valence-band top, the formation energy came out at 2.83 eV at a charge of +2, 2.65 eV at +1 and 5.72 eV at −2.", "Each charge's spin was chosen at a k-point that splits degenerate levels, and in PBEsol unless another came close there or a triplet was run as above, so a higher one may be the true one. An electron that might trap itself beside it wasn't sought. Only the nearest neighbours are listed, so longer bonds may be left out.", "The remaining notes are on the crystal's structure and ground state.", "Learned potentials relaxed some other structures of this formula and put them higher, and DFT didn't calculate them, so one may still be lower.", "In our tests on compounds of Rh, Ir, Pd, Pt or Au with oxygen or a halogen, so narrow a gap in r²SCAN was typically 45 to 65% narrower than HSE06's, which may itself be too wide."]}, "run_times": {"this_property": ["Our DFT code, r²SCAN single point, 7 runs: from 9 s (20 atoms, 36 k-points) to 2.0 min (80 atoms, 1 k-point, spin-polarised, charged cell) on 4 vCPUs, summing to 6.5 min.", "Our DFT code, HSE06 single point with band energies (20 atoms, 64 k-points, bands at 1 k-point): 3.4 min on 16 vCPUs (AMD EPYC).", "Our DFT code, r²SCAN single point with band energies (20 atoms, 90 k-points, bands at 4 k-points): 16 s on 4 vCPUs (AMD EPYC).", "Our DFT code, r²SCAN DFPT Γ-point phonons, permittivity and Born charges with their ground state (20 atoms, 96 k-points, further k-points of its own for the field's response): 2.0 min on 16 vCPUs (AMD EPYC).", "pydefect, finite-size charge corrections, 23 runs: 2 to 3 s each on 4 vCPUs (AMD EPYC), summing to 58 s.", "Our DFT code, r²SCAN relaxation of a supercell's atoms, to compare its spins, 2 runs (80 atoms, 1 k-point, 3 steps): 2.0 min and 5.0 min (spin-polarised) on 4 vCPUs (Intel Xeon).", "Its runs, timed or not, include those on the perfect crystal, and any on an element, but not those behind its hull of competing phases."]}}